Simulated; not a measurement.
{"formula": "BaMg2P2", "space_group": "P-3m1", "property": "Seebeck coefficient against doping and temperature", "of": {"carriers": "electrons"}, "method": {"name": "Boltzmann equation at a constant relaxation time, on r²SCAN's bands with spin–orbit coupling and without rVV10", "program": "The DFT code and BoltzTraP2 26.3.1"}, "notes": ["BoltzTraP2 interpolated the bands from 326 k-points that symmetry leaves distinct, and misses further points near the edges by about 2 meV.", "Each mass is that of one parabolic band with as many electrons and the same conductivity or Seebeck coefficient.", "The values without an axis are for grains of all orientations side by side.", "While one sign of carrier conducts, the coefficient depends on how the relaxation time changes with energy, and not on its length. The second set of values has scattering in proportion to the density of states, which in doped crystals missed measurements by more, nearly always falling short, and sometimes had the wrong sign.", "The highest power factor is sought among the dopings of 10¹⁷ to 10²¹ per cm³ that give the coefficient the carriers' own sign, and leave the Fermi level within 0.5 eV of the gap.", "Doping only moves the Fermi level in the static crystal's bands, which is crude at 10²¹ per cm³. Phonon drag and polarons are left out, and whether the crystal can be so doped or so heated isn't calculated.", "The remaining notes are on the crystal's structure and ground state.", "The gap in r²SCAN+rVV10 is typically 20 to 30% too narrow, by our tests."], "caution": "Some of these results are doubtful; see the notes after them.", "values": {"net_doping_per_cm3": [1e+18, 1e+19, 1e+20, 1e+21], "seebeck_coefficient_microvolt_per_K": {"300 K": [-527, -330, -150, -43], "600 K": [-620, -423, -231, -80], "900 K": [-674, -476, -282, -111]}, "seebeck_coefficient_with_scattering_by_density_of_states_microvolt_per_K": {"300 K": [-473, -279, -108, -20], "600 K": [-564, -367, -179, -50], "900 K": [-619, -422, -229, -79]}, "seebeck_coefficient_by_axis_microvolt_per_K": {"a": {"300 K": [-527, -331, -151, -45], "600 K": [-622, -425, -233, -83], "900 K": [-677, -479, -285, -114]}, "c": {"300 K": [-521, -324, -142, -9], "600 K": [-599, -401, -206, -27], "900 K": [-633, -437, -240, -47]}}, "conductivity_over_relaxation_time_1e18_per_ohm_m_s": {"300 K": [0.066, 0.65, 6.4, 54], "600 K": [0.062, 0.61, 6.0, 52], "900 K": [0.058, 0.58, 5.7, 50]}, "conductivity_over_relaxation_time_by_axis_1e18_per_ohm_m_s": {"a": {"300 K": [0.089, 0.89, 8.7, 76], "600 K": [0.085, 0.84, 8.3, 74], "900 K": [0.08, 0.8, 7.9, 72]}, "c": {"300 K": [0.018, 0.18, 1.7, 9.7], "600 K": [0.016, 0.15, 1.5, 8.4], "900 K": [0.013, 0.13, 1.2, 7.2]}}, "undoped_seebeck_coefficient_microvolt_per_K": {"900 K": -258}, "undoped_seebeck_coefficient_with_scattering_by_density_of_states_microvolt_per_K": {"900 K": -494}, "undoped_seebeck_coefficient_by_axis_microvolt_per_K": {"a": {"900 K": -388}, "c": {"900 K": 457}}, "undoped_conductivity_over_relaxation_time_1e18_per_ohm_m_s": {"900 K": 0.0019}, "undoped_conductivity_over_relaxation_time_by_axis_1e18_per_ohm_m_s": {"a": {"900 K": 0.0024}, "c": {"900 K": 0.00088}}, "undoped_carriers_of_each_sign_per_cm3": {"900 K": 2.1e+16}, "fermi_level_above_the_conduction_band_bottom_eV": {"300 K": [-0.09, -0.03, 0.05, 0.25], "600 K": [-0.24, -0.12, 0.01, 0.24], "900 K": [-0.42, -0.24, -0.05, 0.22]}, "conductivity_mass_in_electron_masses": {"300 K": [0.43, 0.43, 0.44, 0.52], "600 K": [0.46, 0.46, 0.47, 0.54], "900 K": [0.49, 0.49, 0.5, 0.56]}, "seebeck_mass_in_electron_masses": {"300 K": [1.3, 1.3, 1.3, 1.4], "600 K": [1.3, 1.3, 1.3, 1.4], "900 K": [1.4, 1.4, 1.4, 1.4]}, "highest_power_factor_over_relaxation_time_1e10_W_per_m_K2_s": {"300 K": 15, "600 K": 40, "900 K": 66}, "doping_at_that_power_factor_per_cm3": {"300 K": 1e+20, "600 K": 4e+20, "900 K": 6e+20}, "seebeck_coefficient_at_that_power_factor_microvolt_per_K": {"300 K": -130, "600 K": -137, "900 K": -149}, "gap_of_these_bands_eV": 1.46}, "structure": {"cell": {"a": 4.354, "c": 7.581}, "sites": [["Ba", "1a", 0, 0, 0], ["Mg", "2d", "1/3", "2/3", 0.3772], ["P", "2d", "1/3", "2/3", 0.7231]], "relaxed_in": "r²SCAN+rVV10", "starting_structure": "a calculated one from the Materials Project"}, "ground_state": {"method": "r²SCAN+rVV10", "program": "dft", "energy_above_hull_meV_per_atom": 0, "magnetic_order": "none"}, "notes_on_the_results": {"notes": ["The bands have a gap of 1.46 eV, against a gap of 1.48 eV without spin–orbit coupling.", "Within 0.3 eV of their bottom, the conduction bands have minima at M (3 valleys). Valleys with a barrier of under 15 meV between them count as one.", "The undoped values hang on the gap, and the coefficient above all on the assumption that electrons and holes have the same relaxation time. At 900 K they hold only for a perfect crystal, since a real one's defects can outnumber so few carriers. At 300 and 600 K the gap is too wide for the sums to give them."], "on_the_method": {"known_error": "In our only tests with gaps over 1 eV in r²SCAN, on three oxides and TiCoSb, whose gaps reach 2.2 eV, it fell short of all 14 measured coefficients, typically by a third."}}, "run_times": {"this_property": ["r²SCAN single point, 2 runs (5 atoms): 5 s (81 k-points) and 7 s (375 k-points) on 4 vCPUs (AMD EPYC).", "r²SCAN single point with band energies, 3 runs (5 atoms, 81 k-points): from 4 s (bands at 12 k-points) to 7 s (bands at 68 k-points) on 4 vCPUs (AMD EPYC), summing to 17 s.", "r²SCAN+SOC single point with band energies (5 atoms, 81 k-points, bands at 44 k-points): 12 s on 4 vCPUs (AMD EPYC).", "r²SCAN+SOC single point with band energies, 2 runs (5 atoms, 81 k-points): 9 s (bands at 160 k-points) and 11 s (bands at 162 k-points) on 16 vCPUs (AMD EPYC).", "BoltzTraP2, band interpolation and Boltzmann transport (5 atoms, 6 bands, 326 irreducible k-points): 5 s on 4 vCPUs (AMD EPYC).", "BoltzTraP2, band interpolation and search for valleys (5 atoms, 6 bands, 326 irreducible k-points): 4 s on 4 vCPUs (AMD EPYC).", "Together these used 8.7 vCPU-minutes."]}}